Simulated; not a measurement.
{"property": "adsorption energy", "adsorbate": "Hthd", "adsorbate_name": "2,2,6,6-tetramethyl-3,5-heptanedione (enol)", "adsorbate_formula": "C11H20O2", "surface": "Ru(0001), with a quarter layer of O in hcp hollows (2×2)", "series": ["Adsorption of the β-diketones on Ru(0001), with a quarter layer of O in hcp hollows (2×2), changing the end groups", "Adsorption of Hthd on metals with adsorbed O, changing the metal, with its usual cover of O", "Adsorption of Hthd on the metals, nitrides and oxides that meet in selective deposition, changing the surface", "Adsorption of Hthd on Ru(0001), changing how the surface is ended"], "definition": "The energy of the slab with one adsorbate, less those of the relaxed clean slab and the free adsorbate, so that a negative one means binding. It has no zero-point, thermal or spin–orbit term.", "method": "Plane-wave PAW DFT, with a dipole correction and Gaussian smearing of 0.2 eV, extrapolated to none. r²SCAN+rVV10 relaxed the slabs at a cutoff of 570 eV with a shifted 2×2 mesh, and their energies are single points with a shifted 3×3 mesh. rev-vdW-DF2 and vdW-DF2 each relaxed the lowest structure and its references again, with no search of its own (so a looser form may be lower in it) and with the slab scaled to its own lattice, at 510 eV (570 for vdW-DF2). The free adsorbate is in a box, at Γ with 0.01 eV of smearing, relaxed from a conformer that the learned potential OrbMol chose. The DFT code's cutoffs are the middle of a smooth edge, and its single points have its search for lower electronic states. The slab's runs have no spin.", "slab": "The slab was cut from the bulk crystal, with 4 atomic layers. The lowest 2 are held at the bulk's places. Its pattern was then repeated in a wider cell. Its cell has 112 Ru and 7 O, and one adsorbate on one side, which is 0.57 per nm².", "search": "The learned potential PET-MAD with D3 and another learned potential proposed poses from 240 starts and 48 further moves. DFT took a few steps in 10 trials, and went on to relax 4. The search was for the whole molecule, and didn't look for its reactions, whose products may lie much lower. Starts were put in contact, so a barrier may lie between the gas and a structure here.", "known_errors": "This sort of face wasn't checked against measurements. On others r²SCAN+rVV10 mostly bound small adsorbates too strongly, with mean errors of 23% for atoms, radicals and CO on bare metals, 31% for other molecules there and 41% on bare conducting compounds. Against the RPA on its own structures, on Cu, Ru, Mo and TiN, r²SCAN+rVV10 bound molecules more strongly by 0.42 eV on average (44%, in 38 cases), and atoms and radicals by 0.45 eV (12%, in 17). rev-vdW-DF2 did so by 21% and 13%. In 70 random cases, two searches that were at least as thorough as this one differed by over 0.05 eV in five (by up to 1.2 eV, or about 50%), and in a sixth only one of them found a minimum with the molecule whole. So a lower structure is missed in a few per cent or more. In 25 cases, 1.3 to 2 times the area moved the energy by 0.02 eV on average (1%), and 0.19 at most. On ten metallic faces two more held layers moved CO's and O's energies by 0.06 eV on average (2%), and by 0.13 at most.", "adsorption_energy_eV": {"r²SCAN+rVV10": -1.38, "rev-vdW-DF2": -1.01, "vdW-DF2": -0.88}, "agreement": "The 3 functionals agree on the sign. They span 0.50 eV, or 36% of r²SCAN+rVV10's value.", "log10_of_the_desorption_rate_per_s": {"about": "Only an estimate, which takes the binding energy for the barrier. Its prefactor of 1e16 per second is assumed, and could be off by two or three powers of ten. Each 0.1 eV of error in the energy is about another, and r²SCAN+rVV10 mostly binds too strongly, so the true rate is probably higher, and may lie outside the range. A reaction may come first.", "150 °C": {"r²SCAN+rVV10": 0, "range_over_the_functionals": [0, 6]}, "300 °C": {"r²SCAN+rVV10": 4, "range_over_the_functionals": [4, 8]}}, "in_r²SCAN+rVV10": {"geometry": {"about": "A bond here is a distance within 0.4 Å of the sum of two covalent radii, or 0.3 Å with H.", "binding": "1 of its H is bonded to 1 Ru of the surface; 1 of its O is bonded to 1 Ru of the surface.", "bonds_to_the_surface": {"adsorbate H (which had bonds to 1 C) to surface Ru": {"ang": [2.04], "bond_index_ICOBI": [0.06]}, "adsorbate O (which had bonds to 1 C) to surface Ru (which had 1 O among its neighbours)": {"ang": [2.48], "bond_index_ICOBI": [0.1]}}, "height_of_its_lowest_O_over_the_outermost_O_ang": 1.31, "its_most_changed_bonds_free_and_adsorbed_ang": {"C–H": [[1.09, 1.121], [1.09, 1.088], [1.089, 1.091], [1.092, 1.091]], "C–O": [[1.252, 1.271], [1.316, 1.326]], "C–C": [[1.431, 1.416], [1.526, 1.533], [1.528, 1.522], [1.536, 1.541]]}, "largest_move_in_the_slab_but_for_H_ang": {"O": 0.08}, "shortest_distance_to_its_periodic_images_ang": 5.74}, "parts_of_the_energy_eV": {"straining_the_slab": 0.08, "straining_the_adsorbate": 0.14, "between_its_periodic_images_without_the_slab": 0.0, "joining_the_two_in_those_shapes": -1.6}, "rVV10's_term_within_the_whole_eV": -0.94, "bader_charges_e": {"net_on_the_adsorbate's_atoms": 0.05, "at_its_closest_bonds_before_and_after": {"adsorbate H (which had bonds to 1 C)": [0.0, -0.06], "surface Ru": [-0.01, 0.01], "adsorbate O (which had bonds to 1 C)": [-1.19, -1.21], "surface Ru (which had 1 O among its neighbours)": [0.24, 0.33]}}, "dipole_of_the_free_adsorbate_debye": 2.77, "work_function_clean_and_covered_eV": [5.29, 4.14], "d_band_centre_of_the_clean_site_from_the_fermi_level_eV": {"Ru": -1.64}, "other_relaxed_structures": [{"binding": "1 of its O is bonded to 1 Ru of the surface.", "closest_bonds": ["adsorbate O (which had bonds to 1 C) to surface Ru, 2.41 Å"], "energy_from_the_same_zero_eV": -1.36}, {"binding": "2 of its H are each bonded to 1 Ru of the surface.", "closest_bonds": ["adsorbate H (which had bonds to 1 C) to surface Ru, 2.04 Å", "adsorbate H (which had bonds to 1 C) to surface Ru, 2.05 Å"], "energy_from_the_same_zero_eV": -1.35}], "structure": {"about": "In Å, from the slab's nearest atom, with z along the outward normal.", "cell_ang": [[14.271, 0.0, 0.0], [-7.136, 12.359, 0.0], [0.0, 0.0, 31.0]], "adsorbate": ["C 0.26 -0.83 5.24", "C -0.54 -0.93 3.92", "C 0.14 -0.03 2.89", "C -1.98 -0.45 4.14", "C -0.50 -2.38 3.48", "O 0.25 -2.72 2.51", "C -1.26 -3.36 4.18", "C -1.31 -4.66 3.75", "O -0.63 -5.04 2.68", "C -2.14 -5.74 4.42", "C -3.56 -5.65 3.84", "C -2.20 -5.52 5.93", "C -1.54 -7.12 4.12", "H -0.19 -1.46 6.02", "H 0.26 0.20 5.59", "H 1.29 -1.15 5.09", "H -0.51 -0.03 1.98", "H 1.16 -0.36 2.66", "H 0.16 1.01 3.23", "H -2.47 -0.99 4.96", "H -2.58 -0.59 3.24", "H -1.97 0.61 4.39", "H -1.82 -3.07 5.05", "H -0.09 -4.20 2.43", "H -3.56 -5.76 2.76", "H -4.18 -6.45 4.26", "H -4.03 -4.69 4.08", "H -2.75 -6.35 6.38", "H -1.20 -5.50 6.37", "H -2.72 -4.60 6.20", "H -2.15 -7.88 4.60", "H -0.52 -7.19 4.51", "H -1.51 -7.33 3.06"], "nearest_atoms_of_the_slab": ["Ru 0.00 0.00 0.00", "O 3.06 -0.59 1.21", "O -3.06 -7.67 1.21", "Ru -0.41 -2.67 0.12", "Ru -1.03 -5.31 0.01", "Ru -3.61 -6.11 0.07", "O -2.11 -2.35 1.19", "Ru 1.53 -4.35 0.04", "Ru -2.61 -0.79 0.06", "O 2.04 -5.89 1.21", "O -1.02 2.93 1.22", "Ru -2.11 1.71 0.07", "Ru -1.44 -7.98 0.07", "Ru 2.01 -1.84 0.05", "Ru 2.53 0.97 0.07", "Ru 0.60 2.63 0.07", "Ru -3.14 -3.61 0.06", "Ru -5.52 -4.44 0.08", "Ru 0.96 -7.14 0.08"]}}, "as_the_other_functionals_relaxed_it": {"rev-vdW-DF2": {"lattice_longer_by_percent": 0.5, "binding": "1 of its H is bonded to 1 Ru of the surface.", "bond_from_its_H_to_Ru_ang": 2.07}, "vdW-DF2": {"lattice_longer_by_percent": 3.6, "binding": "Its H is near enough to the surface's Ru for a long or partial bond.", "distance_from_its_H_to_Ru_ang": 2.38}}, "orbital_levels_from_the_vacuum_eV": {"about": "An empty level within 1.2 eV of the vacuum is left out.", "r²SCAN+rVV10": {"free_adsorbate": {"highest_filled": -6.02, "lowest_empty": -1.98}}}, "runs_below": "They are those on the slab with its adsorbate, and any that ran out of memory. The references' had like inputs, and are left out with their warnings. The first steps were stopped after six on purpose, which the DFT code can call a failure.", "run_times": ["relaxations with a learned potential, and not DFT (152 atoms): 52 s on one shared H100.", "search for poses with the learned potential PET-MAD-S 1.6.0 and D3 (152 atoms): 2,149 s on 16 vCPUs (AMD EPYC).", "r²SCAN+rVV10 first steps from several poses in the DFT code, 3 runs (152 atoms): 1,325 to 2,494 s each on 16 vCPUs (AMD EPYC).", "r²SCAN+rVV10 relaxation, 4 runs (152 atoms): 921 to 1,877 s each on 16 vCPUs (AMD EPYC).", "r²SCAN+rVV10 single point, 4 runs (152 atoms): 473 to 975 s each on 32 vCPUs (AMD EPYC).", "rev-vdW-DF2 relaxation (152 atoms): 1,055 s on 16 vCPUs (AMD EPYC).", "rev-vdW-DF2 single point (152 atoms): 129 s on 32 vCPUs (AMD EPYC).", "vdW-DF2 relaxation (152 atoms): 1,434 s on 16 vCPUs (AMD EPYC).", "vdW-DF2 single point (152 atoms): 145 s on 32 vCPUs (AMD EPYC)."]}